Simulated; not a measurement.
{"formula": "TiV5Pd2", "space_group": "P-4m2", "property": "electric field gradients and quadrupole couplings", "method": {"name": "r²SCAN", "program": "our DFT code", "known_error": "In our tests on 74 crystals, none a known magnet or with a U, 83 quadrupole couplings lay typically 10% from the measured ones, but small ones can be far off, and in four salts with nearly degenerate d orbitals Fe's Mössbauer splittings were mostly 1.6 to 3 times too large."}, "notes": ["The gradients are for atoms at rest. Vzz is the tensor's principal value of largest size. A coupling is the size of eQVzz/h, for the isotope's tabulated quadrupole moment Q (Stone, IAEA, INDC(NDS)-0833, 2021). A site's number counts its element's sites in the structure's order.", "The gradient at Pd is what is left of large parts that cancel. In our repeats of gradients over 0.3 × 10²¹ V/m² that passed our other checks, our DFT code's and VASP's sizes differed by over a quarter at 3 of 36 sites of Pd and 12 of 55 of Pt.", "The gradients are those of the magnetic state, whose order, uneven filling of the orbitals or slight distortion can give a site a gradient or an asymmetry that the structure's symmetry forbids. Where it makes a site's atoms differ, the largest is given. An NQR line leaves out the hyperfine field of that order, which would split it.", "The remaining notes are on the crystal's structure and ground state.", "r²SCAN can give a metal moments that are too large, or that the real one lacks, and can choose the wrong order."], "caution": "Some of these results are doubtful; see the notes after them.", "values": {"sites": {"Ti": {"Vzz_1e21_V_per_m2": 3.06, "asymmetry": 0.01, "isotope": "49Ti", "quadrupole_coupling_size_MHz": 18.2, "highest_NQR_line_MHz": 3.91}, "V1": {"Vzz_1e21_V_per_m2": 2.57, "asymmetry": 0.01, "Vzz_axis": "along c (towards a neighbouring Ti)", "isotope": "51V", "quadrupole_coupling_size_MHz": 3.23, "highest_NQR_line_MHz": 0.693}, "V2": {"Vzz_1e21_V_per_m2": 1.31, "asymmetry": 0.63, "Vzz_axis": "towards a neighbouring V", "isotope": "51V", "quadrupole_coupling_size_MHz": 1.65, "highest_NQR_line_MHz": 0.339}, "Pd": {"Vzz_1e21_V_per_m2": 0.95, "asymmetry": 0.04, "isotope": "105Pd", "quadrupole_coupling_size_MHz": 15.1, "highest_NQR_line_MHz": 4.54}}}, "structure": {"cell": {"a": 4.833, "c": 4.85}, "sites": [["Ti", "1a", 0, 0, 0], ["V", "1d", 0, 0, 0.5], ["V", "4k", 0.2496, 0.5, 0.2557], ["Pd", "2g", 0, 0.5, 0.7528]], "relaxed_in": "r²SCAN", "starting_structure": "a calculated one from the Open Quantum Materials Database"}, "ground_state": {"method": "r²SCAN", "program": "our DFT code", "energy_above_hull_meV_per_atom": 59, "magnetic_order": "antiferromagnetic"}, "notes_on_the_results": {"notes": ["By Löwdin's projections, V1's d orbitals hold 3.97 electrons, and dxy + dx²−y² − (dxz + dyz)/2 − dz² is −0.48, with z along the axis of Vzz; V2's d orbitals hold 3.96 electrons, and dxy + dx²−y² − (dxz + dyz)/2 − dz² is −0.38, with z along the axis of Vzz. These counts move charge from anions to cations, so they compare only between sites with like neighbours, and to about 0.03 electron. A positive imbalance makes Vzz more positive, but uneven p orbitals, which aren't counted, often outweigh it.", "At Ti and Pd, a coarser mesh of k-points may change the gradient by up to a quarter, or by 0.04 × 10²¹ V/m² where it is small."]}, "run_times": {"this_property": ["Our DFT code, r²SCAN single point with electric field gradients, 2 runs (8 atoms, spin-polarised): 3.6 min (1,764 k-points) and 5.8 min (3,564 k-points) on 16 vCPUs (AMD EPYC).", "Our DFT code, r²SCAN single point (8 atoms, 700 k-points, spin-polarised): 2.2 min on 16 vCPUs (AMD EPYC).", "Together these used 3.1 vCPU-hours."]}}